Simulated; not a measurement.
{"formula": "Cu2ZnSnS4", "space_group": "I-4", "property": "point defect", "of": {"defect": "Al on Zn's site"}, "method": {"name": "DD-RSH-CAM supercell at one k-point, with the atoms held where r²SCAN left them after a search in PBEsol, and corrected for its size", "program": "VASP 6.6.1, with our DFT code for the band gap and the permittivities, and pydefect 0.10.1 for the correction", "known_error": "Seventeen donors' levels were 0.19 eV from measured ones on average, but the six deeper than 0.1 eV were 0.4 off and the worst 1.7."}, "notes": ["Those differ slightly, which adds to the error of any difference between the runs, and can by itself fail a check.", "A DX centre isn't ruled out, since the search has missed that deep state of charge −1 in other such donors. Only the nearest neighbours are listed, so longer bonds may be left out.", "A shallow level's depth isn't the hybrid's own, since the model takes its mass and permittivity from the study in r²SCAN.", "The remaining notes are on the crystal's structure and ground state.", "r²SCAN puts Cu's and Ag's filled d levels too high, so such a compound's gap is typically 0.6 to 1.1 eV too narrow, and can close."], "caution": "Some of these results are doubtful; see the notes after them.", "structure": {"cell": {"a": 5.414, "c": 10.823}, "sites": [["Cu", "2a", 0, 0, 0], ["Cu", "2c", 0, 0.5, 0.25], ["Zn", "2b", 0, 0, 0.5], ["Sn", "2d", 0, 0.5, 0.75], ["S", "8g", 0.2422, 0.2642, 0.3791]], "relaxed_in": "r²SCAN", "starting_structure": "a measured one from the Crystallography Open Database"}, "values": {"host_band_gap_eV": 1.74, "stable_charges": [1, 0], "transition_levels": [{"charges": "+1/0", "above_valence_band_eV": 1.72, "below_conduction_band_eV": 0.02, "kind": "shallow donor"}]}, "ground_state": {"method": "r²SCAN", "program": "our DFT code", "energy_above_hull_meV_per_atom": 2, "magnetic_order": "none"}, "notes_on_the_results": {"notes": ["Charges from +1 to −1 were calculated, in a supercell of 48 atoms whose images lie 10.1 Å apart. There, at one mean-value k-point, away from Γ, VASP relaxed seven defect structures with PBEsol, and then, with r²SCAN, the best at each charge that the defect held. A relaxation stops, often at its first step in the second functional, once it is predicted to gain under 4 meV more in the first or 8 meV in the second, and that gain is counted. One that runs out of steps may have up to 50 meV left. The size correction (after Kumagai and Oba) uses a static permittivity of 10.8 to 11.3 by axis, from our DFT code's perturbation theory with r²SCAN. That functional gives this crystal a direct gap of only 0.48 eV, so the permittivity is a rough one, from a coarse k-mesh that avoids the points of high symmetry.", "VASP then ran DD-RSH-CAM on three of the defect's structures and on the perfect cell, with the atoms held. Those are the states that were stable in r²SCAN or might become so, and the hybrid hasn't tested any other charge. The valence-band top is the perfect cell's highest level, moved by r²SCAN's step from its k-point to the true top, and the gap of 1.7 eV is DD-RSH-CAM's by our DFT code. These values leave out spin–orbit coupling, which hardly changes the ground state's gap. DD-RSH-CAM's share of exact exchange falls from 100% at short range to 11% at long range, which is the inverse of the crystal's electronic permittivity, and is half way between at 0.4 Å. In our tests DD-RSH-CAM gives Cu₂O its measured gap, but makes those of CuCl, CuBr and CuI 0.5 to 0.8 eV too wide.", "As the Fermi level rises through the gap, the defect's charge goes from +1 to 0. (+1/0) is shallow: no deeper state of its electron was found, and a hydrogen-like model with a calculated band mass of 0.15 free-electron masses binds it by roughly 0.017 eV. No negative state was found to be stable in the gap (though the crossing (+1/−1) lies only 0.40 eV inside the conduction band).", "Counting from the valence-band top, the study from r²SCAN's energies, in HSE06's gap of 1.3 eV, has (+1/0) shallow, about 0.017 eV from the conduction-band bottom by a hydrogen-like model.", "At a charge of +1, it has 4 S at 2.28 Å, where Zn had 4 S at 2.34 Å."]}, "run_times": {"this_property": ["Our DFT code, r²SCAN DFPT permittivity and Born charges with their ground state (8 atoms, 245 k-points, 245-point k-mesh for the density and further k-points of its own for the field's response): 53 s on 16 vCPUs (AMD EPYC).", "Our DFT code, RPA@r²SCAN dielectric matrix at one q-point with its ground state (8 atoms, 4 k-points, 662 empty bands, 150 eV screening cutoff): 10 s on 16 vCPUs (Intel Xeon).", "Our DFT code, DD-RSH-CAM single point (8 atoms, 5×5×5 k-mesh): 53 s on 16 vCPUs (AMD EPYC).", "Our DFT code, DD-RSH-CAM's screened stand-in single point with band energies (8 atoms, 5×5×5 k-mesh, bands at 1 k-point): 61 s on 16 vCPUs (AMD EPYC).", "Our DFT code, HSE06 single point with band energies (8 atoms, 5×5×5 k-mesh, bands at 1 k-point): 61 s on 16 vCPUs (AMD EPYC).", "Our DFT code, r²SCAN single point with band energies (8 atoms, 128 k-points, bands at 4 k-points): 10 s on 4 vCPUs (AMD EPYC).", "Our DFT code, r²SCAN DFPT permittivity and Born charges with their ground state (8 atoms, 4×4×4 k-mesh): 4.4 min on 4 vCPUs (AMD EPYC).", "Our DFT code, r²SCAN DFPT Γ-point phonons with their ground state (8 atoms, 4×4×4 k-mesh): 4.3 min on 16 vCPUs (AMD EPYC).", "pydefect, finite-size charge corrections, 9 runs: 2 to 4 s each on 4 vCPUs (Intel Xeon), summing to 26 s.", "Its runs, timed or not, include those on the perfect crystal, and the semilocal search for the defect's structures."]}}